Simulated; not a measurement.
{"formula": "YTiO3", "space_group": "Pnma", "property": "the elastic constants, and the bulk, shear and Young's moduli, in a hybrid", "method": {"name": "small strains in a hybrid, starting from the crystal as relaxed in HSEsol", "program": "dft", "run_in": "HSEsol", "as_run": ["The DFT code strained the relaxed crystal in HSEsol. Its stresses aren't corrected for its coarse k-mesh, since r²SCAN may not hold this insulator's state."], "in_general": "The crystal is strained slightly along each independent direction, in the hybrid that relaxed it and its own magnetic order. Each cell's atoms are relaxed on a coarse k-mesh, and r²SCAN's change of stress on a fine one corrects for that, except in a magnetic or correlated insulator, or where a strain nearly closes r²SCAN's gap. The moduli are Hill's means at 0 K. The DFT code relaxes the crystal and each strained cell's atoms, and gives the stresses. Our own scripts combine them and fit the constants."}, "caution": "Some of these results are doubtful; see the notes after them.", "structure": {"cell": {"a": 5.671, "b": 7.511, "c": 5.266}, "sites": [["Y", "4c", 0.0757, 0.25, 0.4753], ["Ti", "4a", 0, 0, 0], ["O", "4c", 0.4566, 0.25, 0.6234], ["O", "8d", 0.1907, 0.5578, 0.6904]], "relaxed_in": "HSEsol", "starting_structure": "a measured one from the Crystallography Open Database"}, "values": {"bulk_modulus_in_GPa": 204, "shear_modulus_in_GPa": 82, "Young's_modulus_in_GPa": 216}, "notes_on_the_results": {"notes": ["The DFT code strained the relaxed crystal in HSEsol. Its stresses aren't corrected for its coarse k-mesh, since r²SCAN may not hold this insulator's state.", "Elastic constants in GPa (atoms relaxed under strains of about 1%, x along a and y in the plane of a and b): C₁₁ = 331, C₁₂ = 170, C₁₃ = 178, C₂₂ = 296, C₂₃ = 116, C₃₃ = 304, C₄₄ = 75.1, C₅₅ = 83.7, C₆₆ = 99.5.", "A polycrystal, by Hill's mean: bulk modulus 204 GPa, shear modulus 81.6 GPa, Young's modulus 216 GPa, Poisson's ratio 0.32."]}, "run_times": {"this_calculation": ["HSEsol relaxation in a fixed cell for the elastic constants, 7 runs (20 atoms, 32 k-points, spin-polarised): from 3.6 min (3 steps) to 25 min (7 steps) on 16 vCPUs, summing to 75 min."]}}